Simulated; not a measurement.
{"formula": "Cs2AgYI6", "space_group": "Fm-3m", "property": "refractive index and optical absorption", "method": {"name": "r²SCAN+rVV10 by independent particles, moved to HSE06's gap, without excitons, local fields, phonons or spin–orbit coupling", "program": "dft", "known_error": "In our tests on 54 crystals with direct gaps over 1.2 eV, it missed the refractive index measured below the gap by 3% on average, while Abbe numbers were about a quarter too high, and absorption near the edge was often only half the measured."}, "notes": ["If p, d or f levels of I form a band edge, spin–orbit coupling mixes them, which can brighten a weak or forbidden transition, though not one that parity forbids.", "The onsets share the error of HSE06's gap. In our tests on 80 compounds of Cu or Ag, HSE06 missed the measured gap by 0.35 eV on average, and was usually too narrow.", "The remaining notes are on the crystal's structure and ground state.", "r²SCAN+rVV10 puts Cu's and Ag's filled d levels too high, so such a compound's gap is typically 1 to 2 eV too narrow, and can close.", "With spin–orbit coupling a gap in r²SCAN+rVV10 is usually too narrow, so it needn't be nearer the real one than the gap without."], "caution": "Some of these results are doubtful; see the notes after them.", "values": {"refractive_index_at_long_wavelengths": 2.02, "electronic_permittivity": 4.09, "refractive_index_at_589_nm": 2.11, "abbe_number": 15, "onset_of_direct_absorption_at_1_per_μm_eV": 3.91, "onset_above_band_gap_eV": 0.23, "onset_of_direct_absorption_at_10_per_μm_eV": 3.99, "direct_absorption_at_589_nm_per_μm": 0, "efficiency_of_an_ideal_solar_cell_0.5_μm_thick_by_direct_absorption_percent": 0.1}, "structure": {"cell": {"a": 11.965}, "sites": [["Cs", "8c", 0.25, 0.25, 0.25], ["Ag", "4a", 0, 0, 0], ["Y", "4b", 0.5, 0.5, 0.5], ["I", "24e", 0.2494, 0, 0]], "relaxed_in": "r²SCAN+rVV10", "starting_structure": "a calculated one from the Materials Project"}, "ground_state": {"method": "r²SCAN+rVV10", "program": "dft", "energy_above_hull_meV_per_atom": 17, "magnetic_order": "none"}, "notes_on_the_results": {"notes": ["Every transition is moved up by 0.47 eV, which makes the least direct gap 3.79 eV, as in HSE06. The band gap in HSE06 is 3.68 eV, and without phonons nothing is absorbed between the two.", "The transition across r²SCAN+rVV10's least direct gap, at X, is forbidden or nearly so: its Kane energy 2|p|²/m is under 0.01 eV. The first transition at that point whose mean Kane energy is 1 eV or more lies 0.53 eV higher.", "Up to 11 eV, the mean ε₂, smoothed by 0.1 eV, has peaks of 3.8 at 4.2 eV, 5.0 at 4.8 eV, 5.8 at 6.9 eV and 3.6 at 9.4 eV.", "Spin–orbit coupling, which is left out, narrows the least direct gap by 0.24 eV, and may move the onsets by as much."]}, "run_times": {"this_property": ["HSE06 single point with band energies (10 atoms, 16 k-points, bands at 4 k-points): 22 s on 16 vCPUs (Intel Xeon).", "r²SCAN+rVV10 single point with independent-particle optics (10 atoms, 4×4×4 k-mesh, 151 bands, k·p interpolation between the k-points): 80 s on 4 vCPUs (Intel Xeon).", "r²SCAN+rVV10 single point with independent-particle optics (10 atoms, 4×4×4 k-mesh, 1 k-point for the optics, 33 empty bands): 40 s on 4 vCPUs (Intel Xeon).", "Together these used 14 vCPU-minutes."]}}